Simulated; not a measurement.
{"formula": "C10H9CuN3O6PV", "space_group": "P-1", "property": "effective masses", "method": {"name": "r²SCAN+rVV10 without spin–orbit coupling or phonons, as the bare bands' conductivity masses, averaged over each edge's carriers at 300 K", "program": "The DFT code and BoltzTraP2 26.3.1"}, "notes": ["A carrier's mass is the harmonic mean over directions.", "The distance to the next band is the least at one k-point, among the states within 0.1 eV of the edge.", "A density-of-states mass is that of one band with both spins which would hold as many carriers.", "The moments are held in their order, which a real crystal may have lost at 300 K. Another order, even of nearly the same energy, can halve or double a heavy mass.", "Values are capped at 50 mₑ. A heavier mass is only rough, and the interpolation's noise can make it far too light.", "Coordinates of k are in the reciprocal axes of the conventional cell.", "The remaining notes are on the crystal's structure and ground state.", "r²SCAN binds monovalent Cu in oxides too weakly against divalent Cu and the metal, by about 0.1 eV for each Cu atom in our test against measurement. So it makes Cu₂O unstable against CuO and Cu, though the real one is stable.", "Without a U, the gap in r²SCAN+rVV10 of a compound with moments on an open d shell can be several times too narrow.", "r²SCAN+rVV10 can choose the wrong magnetic order, or give one to a crystal that really has none."], "caution": "Some of these results are doubtful; see the notes after them.", "values": {"electron_mass_mₑ": 18, "electron_masses_by_direction_mₑ": {"at 4° from a": 7.7, "at 4° from the normal to the ab plane": 36, "at 6° from b": "over 50"}, "electron_density_of_states_mass_mₑ": 6.6, "effective_density_of_conduction_states_at_300_K_per_cm3": 4.3e+20, "conduction_bottom_at": "zone-boundary point k = (0.5, 0, −0.5)", "distance_to_the_next_conduction_band_of_its_spin_eV": 0.0, "distance_to_the_conduction_bottom_of_the_other_spin_eV": 1.02, "hole_mass_mₑ": 8.3, "hole_masses_by_direction_mₑ": {"at 22° from [110]": 4.8, "at 8° from [1−10]": 7.3, "normal to the ab plane": "over 50"}, "hole_density_of_states_mass_mₑ": 4.3, "effective_density_of_valence_states_at_300_K_per_cm3": 2.3e+20, "valence_top_at": "zone-boundary point k = (0, 0.5, 0)", "distance_to_the_next_valence_band_of_its_spin_eV": 0.13, "distance_to_the_valence_top_of_the_other_spin_eV": 0.04}, "structure": {"cell": {"a": 7.258, "b": 9.206, "c": 10.339, "alpha": 110.41, "beta": 107.27, "gamma": 86.62}, "sites": [["Cu", "2i", 0.1984, 0.5156, 0.2564], ["V", "2i", 0.4084, 0.6908, 0.1032], ["C", "2i", -0.0164, 0.7831, 0.8079], ["C", "2i", 0.0323, 0.0722, 0.3459], ["C", "2i", 0.0267, 0.918, 0.7918], ["C", "2i", 0.1299, 0.198, 0.461], ["C", "2i", 0.1709, 0.3315, 0.4362], ["C", "2i", 0.3247, 0.798, 0.4815], ["C", "2i", 0.3214, 0.6007, 0.5717], ["C", "2i", 0.4198, 0.9008, 0.6155], ["C", "2i", 0.4196, 0.6997, 0.7119], ["C", "2i", 0.4706, 0.8494, 0.7331], ["P", "2i", 0.1864, 0.3768, 0.9188], ["O", "2i", 0.0222, 0.3266, 0.7823], ["O", "2i", 0.1397, 0.3875, 0.0546], ["O", "2i", 0.3546, 0.2593, 0.9023], ["O", "2i", 0.2813, 0.5368, 0.9368], ["O", "2i", 0.2862, 0.8431, 0.1269], ["O", "2i", 0.4254, 0.62, 0.2335], ["N", "2i", 0.1162, 0.3404, 0.3034], ["N", "2i", 0.2796, 0.6491, 0.4587], ["N", "2i", 0.2719, 0.4527, 0.5548], ["H", "2i", 0.0006, 0.9666, 0.3609], ["H", "2i", 0.026, 0.7699, 0.9123], ["H", "2i", 0.1053, 0.0135, 0.8852], ["H", "2i", 0.2821, 0.8301, 0.3859], ["H", "2i", 0.1724, 0.1991, 0.5711], ["H", "2i", 0.3323, 0.4249, 0.645], ["H", "2i", 0.4558, 1.0183, 0.6281], ["H", "2i", 0.4514, 0.0728, 0.1605], ["H", "2i", 0.4528, 0.6552, 0.7999]], "relaxed_in": "r²SCAN+rVV10", "starting_structure": "a measured one from the Crystallography Open Database"}, "ground_state": {"method": "r²SCAN+rVV10", "program": "dft", "energy_above_hull_meV_per_atom": 196, "magnetic_order": "ferromagnetic", "kind_of_order_is_decided_in_this_method": false}, "notes_on_the_results": {"notes": ["Electrons, whose edge lies at the zone-boundary point k = (0.5, 0, −0.5): 7.69 mₑ at 4° from a, 36.0 at 4° from the normal to the ab plane and 140 at 6° from b, with a harmonic mean of 18.2. Their density-of-states mass, that of one band with both spins which would hold as many carriers as all their valleys do, is 6.65 mₑ. At the edge's own wavevector, the next band of its spin lies 0.11 eV higher. Among the states within 0.1 eV of the edge, that vertical distance falls to zero. The other spin's edge lies about 1.02 eV higher.", "Holes, whose edge lies at the zone-boundary point k = (0, 0.5, 0): 4.75 mₑ at 22° from [110], 7.27 at 8° from [1−10] and 72 normal to the ab plane, with a harmonic mean of 8.29. Their density-of-states mass, that of one band with both spins which would hold as many carriers as all their valleys do, is 4.34 mₑ. At the edge's own wavevector, the next band of its spin lies 0.39 eV lower. Among the states within 0.1 eV of the edge, that vertical distance falls to about 0.13 eV. The other spin's edge lies about 0.04 eV lower.", "The gap of these bands, 1.30 eV, is well under HSE06's, 2.74, but HSE06 can overstate the gaps of such compounds, so either may be the nearer.", "The remaining notes are on the crystal's structure and ground state.", "The crystal's relaxation moved far from the starting structure.", "Its volume ends 8% smaller and its cell's b ends 7% shorter than in the measured structure from which it began. The calculation leaves out thermal and zero-point expansion.", "The magnetic order is undecided, since the lowest states are too close to rank with confidence.", "The gap depends on the order: in r²SCAN+rVV10 and on the same k-points, another state, with opposed spins and no net moment, has a gap that is 0.06 eV wider."], "on_the_method": {"known_error": "We have no test on magnets or on bands as narrow as its electrons' and holes', whose masses depend strongly on the functional, and whose real carriers often hop as small polarons."}}, "run_times": {"this_property": ["r²SCAN+rVV10 single point with band energies, 5 runs (62 atoms, 72 k-points, spin-polarised): from 66 s (bands at 7 k-points) to 5.1 min (bands at 320 k-points) on 16 vCPUs (AMD EPYC), summing to 16 min.", "BoltzTraP2, band interpolation and Boltzmann transport (62 atoms, 9 bands, 297 irreducible k-points): 4 s on 4 vCPUs (Intel Xeon).", "Together these used 4.2 vCPU-hours."]}}